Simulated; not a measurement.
{"formula": "Sr4Fe3O10", "space_group": "P-1", "property": "relaxed structure and formation energy", "method": {"name": "r²SCAN+U (U = 2.5 eV on Fe)", "program": "dft", "known_error": "On oxides and halides with a U in our tests, it missed measured formation enthalpies by 0.03 eV per atom and volumes by 1% on average. Its competing phases and elements may have used any of our builds. Put on one zero, their energies agreed within 0.13 meV per atom in nine of ten, but about one magnetic run in fifty ended in another state."}, "notes": ["The hull is built from a list of measured and predicted phases of these elements, in the same method. Most of those were relaxed by a learned potential and then loosely by DFT, which in a few left the potential's cell as it was.", "The energies of the metals with a U, and of O₂, F₂ and Cl₂, each have a shift that is fitted to measured formation enthalpies.", "A label such as Sr1 counts that element's sites, in the structure's order.", "The formation energy is relative to fcc Sr (ferromagnetic in r²SCAN, unlike the real metal; the moments lower that metal by about 8 meV per Sr atom), Fe's fitted energy and O₂'s fitted energy.", "In our tests on oxides, the gap in r²SCAN with a U missed measured ones by 0.5 eV on average, and was about as often too wide as too narrow.", "r²SCAN+U can choose the wrong magnetic order, or give one to a crystal that really has none."], "caution": "Some of these results are doubtful; see the notes after them.", "values": {"formation_energy_eV_per_atom": -2.265, "energy_above_hull_meV_per_atom": 92, "band_gap_eV": 0.22, "gap_is_direct": false, "least_direct_gap_eV": 0.27, "density_g_per_cm3": 4.75, "volume_Å3_per_atom": 13.93, "magnetic_order": "ferrimagnetic", "kind_of_order_is_decided_in_this_method": false, "net_moment_μB_per_formula_unit": 8.0, "dimensions_of_bonding": 3, "is_polar": false, "nearest_neighbours_Å": {"Fe–O": 1.76, "Sr–O": 2.38}, "neighbours": {"Sr1": "9 O (8 at 2.38 to 2.67 and 1 at 3.03 Å) [1 more O at 3.43 Å]", "Sr2, Sr3 and Sr4": "9 O at 2.39 to 2.99 Å [more O from 3.49 Å]", "Fe1": "5 O at 1.76 to 2.00 Å", "Fe2": "6 O at 1.84 to 2.06 Å [FeO₆ octahedron, uneven bonds, angles 87 to 94°]", "Fe3": "6 O (5 at 1.83 to 1.95 and 1 at 2.35 Å) [FeO₆ octahedron, uneven bonds, angles 83 to 97°]", "O1, O5, O6, O8 and O10": "2 Fe at 1.84 to 2.06 Å (161 to 178° apart) and 4 Sr at 2.56 to 2.99 Å", "O2": "2 Fe at 1.89 and 2.00 Å (101° apart) and 2 Sr at 2.38 and 2.39 Å", "O3 and O4": "1 Fe at 1.83 to 1.84 Å and 4 Sr at 2.59 to 2.74 Å", "O7": "2 Fe at 1.87 and 2.35 Å (157° apart) and 4 Sr at 2.62 to 3.03 Å", "O9": "1 Fe at 1.76 Å and 2 Sr at 2.45 and 2.46 Å"}, "shortest_distances_of_other_pairs_Å": {"Fe–Fe": 3.02, "Sr–Fe": 3.17, "Sr–Sr": 3.59}, "lowest_mixture_of_other_formulas": [{"formula": "Sr3Fe2O7", "space_group": "I4/mmm", "share_of_atoms": 0.706, "formation_energy_eV_per_atom": -2.403, "structure_is_from": "the Materials Project"}, {"formula": "SrFeO3", "space_group": "Pm-3m", "share_of_atoms": 0.294, "formation_energy_eV_per_atom": -2.236, "structure_is_from": "the Materials Project"}], "energy_above_that_mixture_meV_per_atom": 89}, "structure": {"cell": {"a": 7.547, "b": 7.79, "c": 8.959, "alpha": 64.08, "beta": 89.27, "gamma": 89.2}, "sites": [["Sr", "2i", -0.0003, 0.401, 0.2221], ["Sr", "2i", 0.0093, 0.1242, 0.7761], ["Sr", "2i", 0.4921, 0.6184, 0.7646], ["Sr", "2i", 0.4944, 0.8783, 0.2348], ["Fe", "2i", 0.1987, 0.9769, 0.4986], ["Fe", "2i", 0.2512, 0.2453, 0.0095], ["Fe", "2i", 0.252, 0.746, 0.0086], ["O", "2i", 0.005, 0.2412, 0.0179], ["O", "2i", 0.0273, 0.1568, 0.4979], ["O", "2i", 0.2495, 0.6216, 0.2352], ["O", "2i", 0.253, 0.3532, 0.7811], ["O", "2i", 0.2499, 0.9836, 0.0122], ["O", "2i", 0.252, 0.5176, 0.9909], ["O", "2i", 0.2564, 0.9194, 0.7179], ["O", "2i", 0.2503, 0.1383, 0.2643], ["O", "2i", 0.34, 0.7953, 0.4989], ["O", "2i", 0.4949, 0.2399, 0.0179]], "relaxed_in": "r²SCAN+U (U = 2.5 eV on Fe)", "before_relaxation": {"source": "a calculated one from the Materials Project", "space_group": "P-1", "cell": {"a": 7.714, "b": 7.98, "c": 8.928, "alpha": 63.64, "beta": 89.26, "gamma": 88.69}, "sites": [["Sr", "2i", 0.0042, 0.4057, 0.2228], ["Sr", "2i", 0.0085, 0.1278, 0.7782], ["Sr", "2i", 0.4934, 0.6137, 0.766], ["Sr", "2i", 0.4942, 0.8809, 0.2332], ["Fe", "2i", 0.199, 0.9752, 0.5006], ["Fe", "2i", 0.2512, 0.2459, 0.0096], ["Fe", "2i", 0.2513, 0.7504, 0.0006], ["O", "2i", 0.0086, 0.2363, 0.029], ["O", "2i", 0.0238, 0.153, 0.4996], ["O", "2i", 0.2438, 0.6205, 0.2333], ["O", "2i", 0.2452, 0.3525, 0.7758], ["O", "2i", 0.2493, 0.9837, 0.0136], ["O", "2i", 0.2513, 0.5222, 0.9829], ["O", "2i", 0.2625, 0.9217, 0.7243], ["O", "2i", 0.2651, 0.1455, 0.2712], ["O", "2i", 0.3348, 0.7897, 0.5008], ["O", "2i", 0.4924, 0.2432, 0.0108]]}}, "notes_on_the_results": {"notes": ["DFT reaches this structure both by itself and after a learned potential has taken the relaxation's first steps. No distortion of lower symmetry was looked for, except any that an order of spins or orbitals brings, so the crystal may be unstable against one.", "Through their 9 O, Sr1 and Sr2 each share faces with 5 Sr and 4 Fe, edges with 2 Fe, and corners with 9 Sr. Through their 9 O, Sr3 and Sr4 each share faces with 5 Sr and 4 Fe, an edge with 1 Fe, and corners with 9 Sr and 1 Fe. Through its 5 O, Fe1 shares edges with 6 Sr and 1 Fe, and corners with 2 Sr and 2 Fe (Fe–O–Fe 157 to 161°). Through their 6 O, Fe2 and Fe3 each share faces with 8 Sr, and corners with 5 Fe (Fe–O–Fe 157 to 178°).", "The crystal lies 92 meV per atom above another structure of this formula, one from Alexandria in space group I4/mmm. That structure has a formation energy of −2.356 eV per atom and 12.2 Å³ per atom, and is listed with 17 atoms in its primitive cell. On its own mesh of k-points, that structure's gap is zero in r²SCAN+U (a full calculation may find another magnetic order, and a gap that differs by about 1 eV).", "The magnetic order is undecided, since the lowest states are too close to rank with confidence.", "The gap depends on the order: in r²SCAN+U and on the same k-points, another state, with opposed spins and no net moment, has a gap that is 0.10 eV wider.", "In its magnetic order, a distortion shifts atoms by up to 0.02 Å, which is averaged out in the structure that is given. Before that averaging, half of Fe3 has 6 O (5 at 1.83 to 1.95 and 1 at 2.33 Å) and half has 6 O (5 at 1.83 to 1.95 and 1 at 2.38 Å).", "Occupations of the d shells' natural orbitals, out of 1 for each spin, with U = 2.5 eV on Fe: Fe1, majority 0.99 × 4, 0.69 and minority 0.39, 0.26, 0.20 × 2, 0.18; Fe2, majority 1.00 × 3, 0.94, 0.79 and minority 0.35, 0.25, 0.18, 0.17, 0.16; Fe3, majority 1.00 × 2, 0.99, 0.93, 0.79 and minority 0.35, 0.28, 0.18 × 2, 0.17.", "The electrons with a U may settle in several states, and this is the lowest that a search found in this cell.", "The band gap is indirect, from a point near k = (0.46, 0.41, 0.63) to a point near k = (0.26, 0.56, 0.28). At their nearest, the two edges' k-points lie 0.24 Å⁻¹ apart. Both edges of the gap belong to the majority spin. The least direct gap within one spin lies at a point near k = (0.3, 0.55, 0.26). Here k is in the reciprocal axes of the conventional cell."]}, "run_times": {"relaxation_and_ground_state": ["The learned potential PET-OMat, first guess at the structure, which DFT may not use (34 atoms): 14 s on 4 vCPUs (AMD EPYC).", "r²SCAN+U single point, 60 runs: from 13 s (34 atoms, 36 k-points, spin-polarised, light settings) to 97 s (68 atoms, 48 k-points, spin-polarised) on 16 vCPUs, summing to 33 min.", "r²SCAN+U search for the lowest filling of the orbitals, 3 runs (34 atoms, 8 k-points, spin-polarised, light settings): 47 s to 1.9 min each on 4 vCPUs (AMD EPYC), summing to 3.7 min.", "r²SCAN+U relaxation, 8 runs (spin-polarised): from 35 s (34 atoms, 3×3×3 k-mesh, 7 steps) to 3.1 min (34 atoms, 96 k-points, 6 steps) on 16 vCPUs (AMD EPYC), summing to 17 min.", "r²SCAN+U single point with band energies, 3 runs (34 atoms, 96 k-points, spin-polarised): from 1.9 min (bands at 30 k-points) to 8.0 min (bands at 156 k-points) on 16 vCPUs, summing to 12 min.", "Together these used 17 vCPU-hours."]}}